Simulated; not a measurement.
{"formula": "Rb2TeBr6", "space_group": "Fm-3m", "property": "relaxed structure and ground state", "method": {"name": "r²SCAN+D4", "program": "dft", "in_general": "The crystal is relaxed with density functional theory in a plane-wave PAW code, using r²SCAN+D4, with spin. That is r²SCAN, a meta-GGA functional, with the D4 correction for dispersion forces. DFT starts from a learned potential's guess (PET-MAD or PET-OMat) where that lies near the starting structure, and from the starting structure too where the guess goes far. A few collinear magnetic orders are tried wherever a moment survives, and the relaxation keeps the starting symmetry unless such an order lowers it. All this is at 0 K, for perfectly ordered crystals, without zero-point energy, spin–orbit coupling or a Hubbard U. D4 adds an attraction between pairs of atoms, whose strength goes by their elements, their numbers of neighbours and their estimated charges, and a term for triples. For many elements the pairs' strength can change abruptly with the number of neighbours, which put steps of up to 40 meV per atom in the energies of their measured crystals as we scaled the cells. Such steps turned up with Be, Na, Mg, K, Ca, Cr, Mn, Fe, Co, Ni, Rb, Sr, Tc, Ru, Pd, In, Sn, Cs, Ba, Eu, Re, Os, Tl and Pb, though seldom with some of them. Smaller ones, of up to about 7 meV per atom, also turned up with some of the other elements, most often Mo and W."}, "notes": ["The dispersion term of r²SCAN+D4 can change abruptly with an atom's number of neighbours. As we scaled measured crystals' cells, this put steps of up to 11 meV per atom in the energies of some with Rb. We didn't check this crystal or its elements' references for such a step. One could make its cell and energy wrong."], "values": {"volume_Å3_per_atom": 34.86, "density_g_per_cm3": 4.12, "formation_energy_eV_per_atom": -1.177, "band_gap_eV": 2.09, "least_direct_gap_eV": 2.38, "magnetic_order": "none"}, "structure": {"cell": {"a": 10.786}, "sites": [["Rb", "8c", 0.25, 0.25, 0.25], ["Te", "4a", 0, 0, 0], ["Br", "24e", 0.2512, 0, 0]], "relaxed_in": "r²SCAN+D4", "starting_structure": "a calculated one from the Materials Project", "before_relaxation": {"space_group": "Fm-3m", "cell": {"a": 11.128}, "sites": [["Rb", "8c", 0.25, 0.25, 0.25], ["Te", "4a", 0, 0, 0], ["Br", "24e", 0.2457, 0, 0]]}}, "notes_on_the_results": {"notes": ["Relaxed Rb₂TeBr₆: space group Fm-3m, 9 atoms in the primitive cell, 34.86 Å³ per atom, 4.12 g/cm³", "Neighbours: Rb has 12 Br at 3.81 Å [RbBr₁₂ cuboctahedron]. Te has 6 Br at 2.71 Å [TeBr₆ octahedron]. Br has 1 Te at 2.71 Å and 4 Rb at 3.81 Å.", "Formation energy: −1.177 eV per atom, from bcc Rb (space group Im-3m), trigonal Te (space group P3_121) and solid Br₂ (space group Cmce).", "Magnetism: no moments survive from a start with parallel spins.", "Band gap (r²SCAN+D4): 2.09 eV, indirect, from W to L. The least direct gap is 2.38 eV, at L."]}, "run_times": {"this_calculation": ["The learned potential PET-MAD, first guess at the structure, which DFT may not use (9 atoms): 13 s on 4 vCPUs (AMD EPYC).", "r²SCAN+D4 single point, 2 runs (9 atoms): 5 s (5×5×5 k-mesh) and 7 s (3×3×3 k-mesh, spin-polarised) on 4 vCPUs (Intel Xeon).", "r²SCAN+D4 relaxation (9 atoms, 3×3×3 k-mesh, 6 steps): 9 s on 4 vCPUs (Intel Xeon).", "r²SCAN+D4 single point with band energies, 2 runs (9 atoms, 3×3×3 k-mesh): 5 s (bands at 13 k-points) and 7 s (bands at 22 k-points) on 4 vCPUs (Intel Xeon).", "Together these used 3.1 vCPU-minutes."]}}